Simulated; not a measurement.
{"fragment": "PH3", "formula": "PH3", "face": "η₂-CuAl(001)", "about": "Part of a network of reactions for the thermal atomic layer deposition of CuAl on itself. The slab was cut from the crystal at rev-vdW-DF2's lattice (a = 12.064, b = 4.085, c = 6.914 Å), and is 11.3 Å thick, with its lowest 70% of atoms held and Al and Cu outermost. That cell is monoclinic, with β = 124.9°. In rev-vdW-DF2 it had the lowest surface energy of 43 endings of 6 low-index faces that aren't polar, each in its smallest cell, at chemical potentials midway between those of the film's equilibria with its two neighbouring solids. In rev-vdW-DF2's tests of this slab with Cl, CO and an adatom, a finer k-mesh than the energies' moved an energy of adsorption by up to 0.02 eV (1.6%), a wider cell (where the site was the same) by 0.01 eV (1.1%), and more held layers by 0.05 eV (3.6%), where the percentages are of those energies' mean size. The film is taken to be this form of the crystal, though it may grow in another, or be amorphous.", "method": "Plane-wave PAW DFT. rev-vdW-DF2 made the structures and vibrations, from starts that learned potentials proposed, and r²SCAN+rVV10, optB88-vdW and RPBE are single points on those structures. optB88-vdW is close kin to rev-vdW-DF2, so their agreement shows little, and RPBE has no dispersion, so it binds large fragments too weakly. A star marks what is adsorbed. Each fragment is alone in its cell on a clean face, where a film that grows is crowded and rough. Energies are electronic, with no zero-point energy unless they say so. The slab is Al60Cu55, with its lowest 80 atoms held, in a cell of 1.23 nm² by 27.5 Å, with a dipole correction. Its k-mesh is 2×2 shifted for structures and 3×3 shifted for energies, which are extrapolated from a Gaussian smearing of 0.2 eV. Each energy had a search for lower electronic states. rev-vdW-DF2's also tested for a magnet, and the other methods have spin only where it found one. Free molecules and solids were relaxed in rev-vdW-DF2 too, in cells and meshes of their own, and each method has one cutoff for them and the slab. Atoms count as bonded within 1.22 times the sum of their covalent radii plus 0.1 Å, and hollows of different stacking aren't told apart. Wavenumbers are with the slab held still, so by the reduced mass the stretch of a bond to one of its atoms is too low, by up to about half where that atom is much the lighter.", "search": "The learned potential PET-MAD relaxed 32 starts, which were made by docking it at random sites. It then tried 16 changes to the lowest. Another learned potential relaxed 96 more starts. DFT relaxed 4 of the proposed structures.", "known_errors": ["Against 9 binding energies of H, O and small molecules on Ru, Rh and Ir, derived from measurements, the mean absolute error was 0.33 eV (29% of the mean size) in rev-vdW-DF2, 0.49 (43%) in r²SCAN+rVV10, 0.33 (29%) in optB88-vdW and 0.29 (25%) in RPBE. In rev-vdW-DF2, all of them were too strong. RPBE's error is mostly that of NH₃ and two alkanes, which it binds too weakly or not at all. In rev-vdW-DF2, 7 differences between them of over 0.2 eV (0.61 on average) were 25% off, and 100% had the right sign. So rev-vdW-DF2 missed our pass mark (0.2 eV and 25%, with differences under 50% off and 85% right in sign). Trends between faces are barely tested. No measured case had a halogen, a precursor or a large ligand, or was on Mo or a compound.", "A random 75 early fragments were searched again, about three times as hard and from another seed. In rev-vdW-DF2 that found a state over 0.1 eV lower (3% of a mean formation energy) in 6 of them, by at most 0.8 eV. The larger ones among them had had about 50 to 65 starts on PET-MAD, where later ones have 112."], "first_starts_that_became_something_else_on_PET-MAD": {"PH2* + H*": 1}, "adsorption_energy_eV": {"reaction": "PH3(g) → PH3*", "rev-vdW-DF2": -0.68, "r²SCAN+rVV10": -0.75, "optB88-vdW": -0.71, "RPBE": -0.27, "range": "0.48 eV, 80% of their mean size (0.07 eV without RPBE)", "signs": "agree"}, "desorption": {"about": "Whole, by detailed balance with an ideal gas, assuming that every collision sticks with no barrier, on 15 sites a nm². It may react sooner. The adsorbate's atoms vibrate harmonically on a rigid slab, with imaginary modes and those under 50 cm⁻¹ raised to that, which understates the entropy of what is loosely bound.", "°C": [200, 300, 400], "rev-vdW-DF2_zero_point_change_on_adsorbing_eV": 0.06, "free_energy_of_adsorption_at_10_Pa_eV": {"rev-vdW-DF2": [0.43, 0.64, 0.85], "r²SCAN+rVV10": [0.36, 0.57, 0.78], "optB88-vdW": [0.4, 0.61, 0.82], "RPBE": [0.84, 1.05, 1.26]}, "log10_rate_constant_per_s": {"rev-vdW-DF2": [8.7, 9.7, 10.5], "r²SCAN+rVV10": [8.0, 9.1, 9.9], "optB88-vdW": [8.4, 9.5, 10.2], "RPBE": [13.1, 13.4, 13.5], "range": [5.1, 4.3, 3.6], "range_without_RPBE": [0.7, 0.6, 0.6]}}, "in_rev-vdW-DF2": {"bonded": "P to 1 Al", "bonds_to_the_slab_Å": {"P1–Al(s)": [2.49]}, "own_bonds_Å": {"P1–H2": 1.42, "P1–H3": 1.42, "P1–H4": 1.42}, "bader_charge_e": -0.12, "bader_charges_e": {"P1": 1.21, "H2": -0.44, "H3": -0.44, "H4": -0.44}, "work_function_eV": {"clean": 4.09, "with_it": 3.59}, "largest_move_of_a_slab_atom_Å": 0.21, "wavenumbers_cm-1": "45 64 116 172 364 373 945 1043 1048 2317 2331 2340", "poses_and_their_eV_above_it_on_the_structures_mesh": [["P to 1 Al", 0.0], ["P to 1 Al", 0.06], ["P to 1 Cu", 0.15]], "structure_Å": "P1 0.00 0.00 2.39; H2 0.54 -1.20 2.92; H3 0.54 0.92 3.33; H4 -1.31 -0.11 2.93; Al(s) 0.36 0.61 0.00"}, "run_times": ["a search for a fragment's poses with the learned potential PET-MAD (119 atoms): 164 s on 16 vCPUs (AMD EPYC).", "relaxations with a learned potential, and not DFT (119 atoms): 11 s on one shared H100.", "rev-vdW-DF2 relaxation of a slab, 5 runs (115 to 119 atoms): 106 to 168 s each on 16 vCPUs (AMD EPYC, Intel Xeon).", "rev-vdW-DF2 single point on a slab, with a search for lower electronic states, 3 runs (115 to 119 atoms): 61 to 696 s each on 16 vCPUs (AMD EPYC, Intel Xeon).", "r²SCAN+rVV10 single point on a slab, with a search for lower electronic states, 2 runs (115 to 119 atoms): 171 to 409 s each on 16 vCPUs (AMD EPYC, Intel Xeon).", "optB88-vdW single point on a slab, with a search for lower electronic states, 2 runs (115 to 119 atoms): 96 to 266 s each on 16 vCPUs (Intel Xeon).", "RPBE single point on a slab, with a search for lower electronic states, 2 runs (115 to 119 atoms): 43 to 122 s each on 16 vCPUs (AMD EPYC, Intel Xeon).", "rev-vdW-DF2 force constants of an adsorbate by finite differences in the DFT code (119 atoms): 475 s on 16 vCPUs (AMD EPYC)."]}